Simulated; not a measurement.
{"material": "amorphous Hf₀.₉Sr₀.₁O₁.₁₆N₀.₅ on GaN", "family": "amorphous insulators on GaN and silicon carbide", "design": {"channel": "GaN", "host": "Hf", "guest": "Sr", "share": 0.1, "nitrogen": 0.3}, "what": "band alignment of amorphous Hf₀.₉Sr₀.₁O₁.₁₆N₀.₅ on GaN(0001)", "method": "The line-up is the mean of 10 stacks in r²SCAN, and the insulator's edges are the median of 6 vibrating cells in dielectric-dependent PBE0. All were quenched with the learned potential PET-MAD. The channel's edges are HSE06's, with spin–orbit coupling. The code is our DFT code, but for the channel's lattice and spin–orbit shift and the permittivity, which are VASP's. The interfaces are abrupt, with no interlayer. A stack has a gap if r²SCAN gives it over 0.3 eV at its one k-point. The others are averaged in, and the barriers are unsound if they are the majority. The optical permittivity is from r²SCAN in VASP.", "check_against_measurements": {"summary": "Barriers for holes were compared with 18 photoemission values from three groups, mostly of simple oxides on GaN. A change of insulator within one group's values was 0.63 eV off, against 1.03 eV for predicting no change, but among the metal oxides alone it was hardly better than predicting no change. Barriers for electrons failed the same check (1.6 eV off, no better than no change), and oxynitrides, the interface's own dipole and the other properties are unchecked.", "properties": {"barrier for holes": {"bar": "missed, with an error in a change of 0.63 eV, where 0.5 was allowed and predicting no change gives 1.03", "least_change_taken_as_resolved": "0.65 eV"}}, "failed": {"barrier for electrons": "an error in a change of 1.63 eV, against a bar of 0.50 and 1.60 for predicting no change"}}, "known_limit": "Against 12 measured cases on GaN and SiC, ten of this method's conduction edges were within about 0.8 eV, as often high as low. MgO's was about 3 eV too low, and that of an oxide of Al and Ti 1.5 eV too high. So a change in the barrier for electrons between insulators was no better than predicting none.", "caveats": ["By our own rule, a cell is partly crystallised if its cations' strongest Bragg peak is over half a perfect crystal's. Glassy ones have 0.15 to 0.4 of it, and some lie between.", "The hybrid's gaps of these glasses can miss those of real films by about 2 eV either way. Silica's is 9.9 eV against a measured 8.9 (Afanas'ev and Stesmans, 2000), and MgO's barriers on GaN are 2.3 eV for holes and 0.1 for electrons, against a measured 1.2 and 2.8 (Supardan and colleagues, 2019)."], "against_photoemission": "This very pair wasn't compared. In the check's HfO₂ on GaN, the barrier for holes is 0.31 eV above the median of 2 series of measurements (whose values span 1.3 eV). Nitrogen moves the valence edge, and this design may miss by another amount.", "percent_of_stacks_with_a_gap": 100.0, "channel_gap_ev": 3.154, "values": {"electron_barrier_ev": 1.289, "hole_barrier_ev": -0.218, "insulator_gap_ev": 4.226, "density_g_cm3": 8.81, "optical_permittivity": 4.774}, "standard_errors_of_sampling": {"electron_barrier_ev": 0.106, "hole_barrier_ev": 0.102, "insulator_gap_ev": 0.093, "density_g_cm3": 0.094, "optical_permittivity": 0.06}, "partly_crystallised_but_counted_with_the_rest": {"stacks": "0 of 10", "cells_of_the_glass": "0 of 6"}, "definitions": "The barrier for holes is the channel's valence edge less the insulator's, and that for electrons is the insulator's conduction edge less the channel's. By our own rule, the glass's valence edge passes over one filled level for every 20 anions, which in oxides usually puts it 0.2 to 0.7 eV under the highest, and with nitrogen can put it further. Its conduction edge passes over up to as many empty levels that are spread over fewer than ten atoms.", "run_times": ["r²SCAN and HSE06 on the channel's crystal in our DFT code (4 atoms): 11 s on 16 vCPUs (Intel Xeon).", "melt, quench and vibrations of the glass with PET-MAD, 6 runs (106 atoms): 1,792 to 1,857 s each on 4 vCPUs (AMD EPYC).", "r²SCAN relaxation of the glass in our DFT code, 6 runs (106 atoms): 290 to 1,511 s each on 16 vCPUs (AMD EPYC, Intel Xeon).", "levels of the glass in our DFT code, once with HSE06 and twice with dielectric-dependent PBE0, 6 runs (106 atoms): 630 to 1,438 s each on 16 vCPUs (AMD EPYC, Intel Xeon).", "melt and quench of the insulator on the channel with PET-MAD, 10 runs (282 atoms): 533 to 1,415 s each on 16 vCPUs (AMD EPYC, Intel Xeon).", "r²SCAN relaxation of the stack in our DFT code, 10 runs (372 atoms): 473 to 974 s each on 16 vCPUs (AMD EPYC, Intel Xeon)."]}